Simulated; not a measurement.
{"formula": "Ti4TaN4", "space_group": "I4/m", "property": "surface energy and work function", "of": {"face": "(0 0 1)", "termination": "Ti4TaN4, with Ti4TaN4 at 2.14 Å beneath it as cut"}, "method": {"name": "r²SCAN on a slab", "program": "dft", "known_error": "In our r²SCAN tests, work functions were 0.2 eV too low on average and up to 0.7 (37 faces of 16 crystals), and five elements' mean surface energies within 21% of measurement; compounds' are untested."}, "notes": ["The surface stress is rough: in our test on one face of a metal, it went from 0.8 to 1.9 N/m with the mesh and the thickness.", "The cut breaks 26.9 Ti–Ti (2.98 to 3.02 Å), 17.9 Ti–N (2.14 Å) and 17.9 Ti–Ta (3.04 Å) bonds per nm², for the two new faces together.", "The slab is bare and stoichiometric. A learned potential (PET-OMat) chose its cut and starting positions, from which r²SCAN relaxed it. A reconstruction may have been missed, and no other thickness was tried.", "The values leave out spin–orbit coupling."], "values": {"surface_energy_J_per_m2": 1.65, "work_function_eV": 2.93, "tensile_surface_stress_averaged_over_directions_N_per_m": 3.2, "outer_atoms_move_out_from_slab_middle_A": {"Ti": -0.13, "N": 0.09, "Ta": -0.06}}, "structure": {"cell": {"a": 6.682, "c": 4.283}, "sites": [["Ti", "8h", 0.194, 0.3994, 0], ["Ta", "2a", 0, 0, 0], ["N", "8h", 0.1011, 0.6972, 0]], "relaxed_in": "r²SCAN", "starting_structure": "a calculated one from the Alexandria database", "slab": {"atoms": 45, "thickness_A": 10.7, "surface_cell": {"a": 6.68, "b": 6.68, "gamma": 90.0}}}, "ground_state": {"method": "r²SCAN", "program": "dft", "energy_above_hull_meV_per_atom": 40, "magnetic_order": "none"}, "run_times": {"this_property": ["The learned potential PET-OMat, first guess at the structure, which DFT may not use (9 atoms): 15 s on 4 vCPUs (Intel Xeon).", "The learned potential PET-OMat, screening and relaxations of candidate slabs, 3 runs (at most 112 atoms): from 31 s (1 face) to 2.8 min (14 faces) on 16 vCPUs (AMD EPYC), summing to 4.2 min.", "r²SCAN relaxation in a fixed cell, 4 runs (cell with vacuum, 6 steps): from 17 s (45 atoms, 36 k-points) to 51 s (27 atoms, 81 k-points) on 16 vCPUs (AMD EPYC), summing to 2.1 min.", "r²SCAN single point (45 atoms, 81 k-points, cell with vacuum): 4 s on one H100 GPU.", "r²SCAN single point, 6 runs: from 22 s to 44 s (both of those: 27 atoms, 169 k-points, cell with vacuum) on 16 vCPUs (AMD EPYC), summing to 3.2 min.", "Together these used 2.6 vCPU-hours and 4 s of an H100.", "These runs were for 4 cuts of its faces together."]}}